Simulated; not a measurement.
{"formula": "Sr2Ir4InSb3", "space_group": "P-4m2", "property": "Bader charges", "method": {"name": "r²SCAN, with Bader's analysis of the density", "program": "our DFT code", "known_error": "In our tests on over 100 crystals, our DFT code's and VASP's mean charges of an element differed by 0.01 e in the median, and by about 0.3 e at most, in perchlorates, where our DFT code's match a calculation with all the electrons."}, "notes": ["Sites are numbered by element in the order of the structure's list, and are given only where an element's atoms differ by 0.05 e or more.", "A Bader charge is not an oxidation state: in a salt it's usually smaller, and in an alloy it also counts how the atoms share the space.", "Our own script averages the atoms' charges, and gives any maximum of the density on a bond between two like atoms of a non-metal or metalloid to those atoms.", "Electrons between the atoms, as in an electride, count as an atom's unless the density has a maximum there.", "The values leave out spin–orbit coupling."], "structure": {"cell": {"a": 4.455, "c": 11.033}, "sites": [["Sr", "2g", 0, 0.5, 0.2504], ["Ir", "1a", 0, 0, 0], ["Ir", "1b", 0.5, 0.5, 0], ["Ir", "2g", 0, 0.5, 0.6342], ["In", "1c", 0.5, 0.5, 0.5], ["Sb", "1d", 0, 0, 0.5], ["Sb", "2g", 0, 0.5, 0.8677]], "relaxed_in": "r²SCAN", "starting_structure": "a calculated one from the Alexandria database"}, "values": {"mean_charges_e": {"Sr": 1.42, "Ir": -1.09, "In": 0.6, "Sb": 0.31}, "charges_of_unlike_sites_e": {"Ir1": -0.82, "Ir2": -0.84, "Ir3": -1.36, "Sb1": 0.23, "Sb2": 0.35}, "mean_basin_volumes_Å3": {"Sr": 18.1, "Ir": 25.0, "In": 18.0, "Sb": 21.6}}, "ground_state": {"method": "r²SCAN", "program": "our DFT code", "energy_above_hull_meV_per_atom": 27, "magnetic_order": "none"}, "run_times": {"this_property": ["Our DFT code, r²SCAN single point with Bader charges (10 atoms, 384 k-points): 44 s on 4 vCPUs (AMD EPYC)."]}}